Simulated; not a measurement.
{"material": "an amorphous solid of 20.0% Ge, 8.0% Se, 72.0% Te by atoms", "nominal_atomic_percent": {"Ge": 20.0, "Se": 8.0, "Te": 72.0}, "how_its_cells_were_made": "A learned potential (a NEP) cooled 6 melts of about 100 atoms (starting temperature 1200 K) at 0.7 K/ps, under 0.3 GPa, and another, PET-MAD, annealed them. VASP, in r²SCAN+rVV10 without spin, then relaxed each glass's atoms and volume at 0 K. The melts were cooled under a load, which was chosen to bring six trial glasses near their measured densities. So fast a quench leaves more disorder than a real glass has, and the composition may really crystallise or unmix.", "cell": "Number 6 of 6. One cell's values scatter about the glass's.", "atoms_in_the_cell": {"Ge": 20, "Se": 8, "Te": 72}, "structure": {"method": "A learned potential's quench, last relaxed in r²SCAN+rVV10 by our DFT code.", "cubic_cell_side_angstrom": 15.131, "positions_angstrom": {"Ge": [[8.42, 13.34, 0.95], [4.29, 14.61, 10.41], [3.25, 0.33, 14.19], [12.38, 0.93, 11.42], [7.58, 9.85, 13.88], [9.26, 12.9, 4.39], [0.02, 3.13, 13.45], [14.51, 8.6, 9.08], [0.94, 0.27, 11.15], [13.27, 1.79, 5.02], [5.72, 11.26, 9.83], [2.25, 7.34, 10.76], [6.8, 10.11, 2.23], [12.54, 12.39, 2.99], [12.73, 10.07, 5.59], [3.48, 12.39, 6.57], [10.57, 11.48, 11.58], [3.03, 4.34, 1.34], [12.09, 8.44, 9.78], [10.03, 0.67, 6.43]], "Se": [[2.33, 0.15, 9.21], [3.79, 12.28, 10.79], [10.91, 6.4, 9.86], [0.12, 6.55, 10.01], [1.59, 14.14, 13.06], [8.71, 9.72, 0.85], [0.79, 2.65, 11.24], [8.56, 13.9, 6.45]], "Te": [[6.75, 1.12, 3.62], [9.27, 9.08, 12.1], [8.71, 2.85, 13.11], [10.76, 13.12, 13.84], [9.65, 1.72, 8.9], [8.39, 5.51, 13.93], [6.41, 12.18, 13.48], [8.01, 4.09, 7.78], [9.97, 6.95, 6.06], [9.58, 2.77, 4.86], [0.61, 1.78, 5.84], [14.09, 12.25, 14.37], [12.89, 1.91, 13.8], [4.2, 4.04, 9.58], [15.06, 10.46, 11.04], [13.89, 14.07, 10.68], [4.18, 14.26, 1.1], [12.69, 7.51, 6.23], [5.25, 3.98, 14.98], [13.27, 7.94, 2.43], [3.48, 8.55, 8.76], [4.33, 2.45, 3.61], [14.7, 4.16, 2.62], [10.43, 10.51, 4.31], [10.04, 14.98, 11.8], [14.82, 5.72, 13.83], [12.85, 11.52, 7.81], [6.97, 0.61, 0.82], [4.98, 1.03, 12.4], [0.37, 13.99, 4.73], [14.54, 10.56, 3.83], [0.1, 4.26, 7.19], [5.88, 8.63, 10.49], [10.56, 10.19, 8.58], [11.86, 4.93, 11.77], [12.1, 10.98, 0.69], [12.62, 9.43, 12.22], [1.62, 6.13, 5.93], [11.93, 3.81, 6.04], [12.11, 5.37, 2.52], [7.66, 8.27, 8.32], [10.31, 14.5, 2.63], [2.12, 6.41, 14.89], [6.59, 8.36, 4.18], [7.12, 5.02, 1.73], [3.75, 8.76, 4.31], [6.42, 6.34, 6.76], [5.45, 1.48, 6.88], [11.16, 5.99, 14.19], [0.62, 6.91, 3.21], [1.12, 11.86, 0.9], [12.34, 14.72, 6.04], [5.66, 11.11, 7.21], [14.8, 14.14, 2.05], [4.71, 10.4, 0.62], [7.7, 12.56, 11.01], [1.67, 2.2, 0.19], [3.2, 11.43, 4.13], [12.31, 2.45, 9.23], [9.4, 6.9, 3.35], [1.2, 11.95, 7.88], [5.25, 5.11, 3.86], [3.49, 5.36, 11.93], [1.8, 9.18, 12.6], [13.01, 1.74, 2.44], [6.87, 12.54, 3.25], [1.03, 9.2, 7.03], [6.84, 4.51, 10.27], [5.5, 8.25, 14.23], [6.4, 14.95, 8.88], [9.57, 1.93, 0.42], [3.46, 14.88, 5.71]]}}, "density": {"method": "The volume that VASP's r²SCAN+rVV10 gave after the learned potential's quench.", "known_error": "It was about 4% under the measured density in 32 chalcogenide glasses and films.", "g_per_cm3": 5.4}, "thermal_conductivity": {"method": "Calculated by the harmonic theory of Allen and Feldman, in r²SCAN+rVV10 without spin, by our plane-wave PAW DFT code. That relaxed the cell's atoms again at its volume, to 0.003 eV/Å, and found its force constants by perturbation theory, at 300 eV and Γ. They were interpolated to 4×4×4 wavevectors. The long-ranged forces of the Born charges are left out in this cell, where the filled and empty levels at that k-point, which may be a defect's, lie within 0.5 eV, and the levels there are smeared by 0.05 eV. A mode's diffusivity sums its couplings to the others by the heat flux, and we gave that sum's delta function a Gaussian's standard deviation of 0.28 meV, which is four spacings of the lower half of the modes. The modes have Bose–Einstein statistics, and the structure is frozen at every temperature. Anharmonicity, the long free paths of sound waves, any electrons' heat and a film's interfaces are left out.", "known_error": "It usually reads low, and it failed its check on changes. For about 35 chalcogenide glasses and films at room temperature, it gave a median of about 0.75 of the measured value, and 0.6 to 1.15 for eight in ten. Most bulk selenides read about 0.7, as did Ge₂Sb₂Te₅, the best-measured film, while one laboratory's films and two Te-rich glasses mostly read high. It followed the changes among bulk Ge–Ga–Se glasses, but among like tellurides it did worse than assuming none. Other temperatures are unchecked, and many such glasses soften or crystallise below 600 K.", "cautions": ["Some of these results are doubtful; see the notes after them."], "at_300_k_w_per_m_k": 0.128, "along_x_y_and_z_at_300_k_w_per_m_k": [0.132, 0.129, 0.122], "by_temperature_w_per_m_k": {"100 K": 0.121, "150 K": 0.125, "200 K": 0.127, "250 K": 0.127, "300 K": 0.128, "400 K": 0.128, "500 K": 0.128, "600 K": 0.128}, "notes_on_the_results": {"cautions": ["In this cell, some interpolated modes away from Γ are imaginary, and are left out."]}}, "run_times": ["r²SCAN+rVV10 relaxation, perturbation theory and Allen–Feldman sums in our DFT code (100 atoms): 3,204 s on 16 vCPUs (AMD EPYC)."]}